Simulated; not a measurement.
{"formula": "Ag9Zn2Al", "space_group": "P4/mmm", "property": "electric field gradients and quadrupole couplings", "method": {"name": "r²SCAN", "program": "dft", "known_error": "In our tests on 74 crystals, 83 quadrupole couplings of various elements lay typically 10% from the measured ones, and within 25% four times in five, though small ones can be far off."}, "notes": ["The gradients are for atoms at rest. Vzz is the tensor's principal value of largest size. A coupling is the size of eQVzz/h, for the isotope's tabulated quadrupole moment Q (Stone, IAEA, INDC(NDS)-0833, 2021). A site's number counts its element's sites in the structure's order."], "caution": "Some of these results are doubtful; see the notes after them.", "values": {"sites": {"Ag1": {"Vzz_1e21_V_per_m2": -3.48, "asymmetry": 0.0}, "Ag2": {"Vzz_1e21_V_per_m2": -3.41, "asymmetry": 0.04}, "Ag3": {"Vzz_1e21_V_per_m2": -3.21, "asymmetry": 0.0}, "Ag4": {"Vzz_1e21_V_per_m2": -3.2, "asymmetry": 0.0}, "Zn": {"Vzz_1e21_V_per_m2": 0.2, "asymmetry": 0.0, "isotope": "67Zn", "quadrupole_coupling_size_MHz": 0.577, "highest_NQR_line_MHz": 0.173}, "Al": {"Vzz_1e21_V_per_m2": -0.19, "asymmetry": 0.0, "Vzz_axis": "along c", "isotope": "27Al", "quadrupole_coupling_size_MHz": 0.673, "highest_NQR_line_MHz": 0.202}}}, "structure": {"cell": {"a": 4.044, "c": 12.135}, "sites": [["Ag", "1a", 0, 0, 0], ["Ag", "2e", 0, 0.5, 0.5], ["Ag", "2g", 0, 0, 0.3341], ["Ag", "4i", 0, 0.5, 0.1671], ["Zn", "2h", 0.5, 0.5, 0.3338], ["Al", "1c", 0.5, 0.5, 0]], "relaxed_in": "r²SCAN", "starting_structure": "a calculated one from the Alexandria database"}, "ground_state": {"method": "r²SCAN", "program": "dft", "energy_above_hull_meV_per_atom": 30, "magnetic_order": "none"}, "notes_on_the_results": {"notes": ["At Al, a coarser mesh of k-points changes the gradient by 5%.", "By Löwdin's projections, Al's p orbital along the axis of Vzz holds 0.97 electrons, and the two across it 0.89 each on average. These counts move charge from anions to cations, so they compare only between sites with like neighbours, and to about 0.03 electron. In our tests an imbalance of under 0.2 electron followed the gradient poorly.", "At Ag1, Ag2, Ag3, Ag4 and Zn, a coarser mesh of k-points may change the gradient by up to a quarter, or by 0.04 × 10²¹ V/m² where it is small."]}, "run_times": {"this_property": ["r²SCAN single point with electric field gradients (12 atoms, 968 k-points): 12 s on 16 vCPUs (AMD EPYC).", "r²SCAN single point with electric field gradients (12 atoms, 432 k-points): 27 s on 4 vCPUs (Intel Xeon).", "r²SCAN single point (12 atoms, 432 k-points): 44 s on 4 vCPUs (Intel Xeon).", "Together these used 7.9 vCPU-minutes."]}}